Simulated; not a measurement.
{"formula": "Ca2Mg2GeSi", "space_group": "P4mm", "property": "band gap", "method": {"name": "HSE06, without phonons or spin–orbit coupling, but for the values that name the coupling", "program": "dft"}, "notes": ["The change that spin–orbit coupling makes to the gap is from HSE06 made self-consistent with it.", "Coordinates of k are in the reciprocal axes of the conventional cell."], "values": {"band_gap_eV": 0.5, "gap_type": "direct", "valence_top_at": "Γ", "conduction_bottom_at": "Γ", "least_direct_gap_eV": 0.5, "band_gap_with_spin_orbit_eV": 0.45, "least_direct_gap_with_spin_orbit_eV": 0.45}, "structure": {"cell": {"a": 4.391, "c": 7.295}, "sites": [["Ca", "1a", 0, 0, 0], ["Ca", "1b", 0.5, 0.5, 0.3086], ["Mg", "2c", 0.5, 0, 0.6554], ["Ge", "1a", 0, 0, 0.4214], ["Si", "1b", 0.5, 0.5, 0.8853]], "relaxed_in": "r²SCAN", "starting_structure": "a calculated one from the Open Quantum Materials Database"}, "ground_state": {"method": "r²SCAN", "program": "dft", "energy_above_hull_meV_per_atom": 24, "band_gap_eV": 0.29, "magnetic_order": "none"}, "notes_on_the_results": {"notes": ["The conduction bands are as low at a point near k = (0.43, 0.43, 0), to within 0.01 eV."], "on_the_method": {"known_error": "In our tests on 27 semiconductors to which it gave under 1 eV, HSE06 missed the measured gap by 0.2 eV on average."}}, "run_times": {"this_property": ["HSE06 single point with band energies, 6 runs (6 atoms, 108 k-points): from 15 s (bands at 3 k-points) to 38 s (bands at 4 k-points) on 16 vCPUs (AMD EPYC), summing to 2.2 min.", "r²SCAN+SOC single point with band energies (6 atoms, 96 k-points, with a search for the band edges over many further k-points): 8 s on 16 vCPUs (AMD EPYC).", "HSE06+SOC single point with band energies, 4 runs (6 atoms, 108 k-points): from 2.0 min (bands at 2 k-points) to 3.1 min (bands at 6 k-points) on 16 vCPUs (AMD EPYC), summing to 10 min.", "Together these used 3.4 vCPU-hours."]}}